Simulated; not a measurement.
{"formula": "Cu2CdSnSe2S2", "space_group": "Fmm2", "property": "elastic stiffness", "method": {"name": "r²SCAN, from the stresses under strains of about 1% with the atoms relaxed, at 0 K", "program": "dft", "known_error": "In our tests of r²SCAN on semiconductors and insulators without moments, the bulk modulus was typically 6% from the measured one (167 crystals), and the shear modulus 4%, mostly too high (57)."}, "notes": ["The constants are the independent ones, in Voigt's notation, with x along a and y in the plane of a and b.", "The first three moduli are a polycrystal's, as Hill's means of Reuss's and Voigt's bounds, and they give the sound speeds and the Debye temperature. The hydrostatic bulk modulus is a single crystal's, in the limit of zero pressure. The minimum conductivity is Cahill's estimate of what vibrations alone would carry in the same solid fully disordered, at high temperature, and isn't the crystal's.", "An elastically stable crystal can still have unstable vibrations.", "The values leave out spin–orbit coupling.", "The remaining notes are on the crystal's structure and ground state.", "The ground state's two gaps alone don't show whether spin–orbit coupling has inverted the bands.", "r²SCAN puts Cu's and Ag's filled d levels too high, so such a compound's gap is typically 0.6 to 1.1 eV too narrow, and can close."], "values": {"bulk_modulus_GPa": 65.6, "shear_modulus_GPa": 23.5, "young_modulus_GPa": 63.1, "poisson_ratio": 0.34, "elastically_stable": true, "elastic_constants_GPa": {"C11": 113, "C12": 34.6, "C13": 54.4, "C22": 103, "C23": 56.2, "C33": 84.1, "C44": 31.1, "C55": 31.6, "C66": 13.5}, "density_g_per_cm3": 5.28, "hydrostatic_bulk_modulus_GPa": 65.6, "bulk_modulus_bounds_GPa": [65.6, 65.6], "shear_modulus_bounds_GPa": [21.5, 25.6], "universal_anisotropy_index": 0.96, "bulk_over_shear_modulus": 2.79, "young_moduli_along_x_y_z_GPa": [77.7, 65.8, 41.1], "linear_compressibilities_along_x_y_z_per_TPa": [4.66, 5.16, 5.43], "longitudinal_sound_speed_km_per_s": 4.29, "transverse_sound_speed_km_per_s": 2.11, "mean_sound_speed_km_per_s": 2.37, "debye_temperature_K": 249, "minimum_lattice_thermal_conductivity_W_per_m_K": 0.59}, "structure": {"cell": {"a": 8.08, "b": 8.071, "c": 11.194}, "sites": [["Cu", "8b", 0.25, 0.25, 0], ["Cd", "4a", 0, 0, 0.2282], ["Sn", "4a", 0, 0, 0.7345], ["Se", "8d", 0.2464, 0, 0.8776], ["S", "8c", 0, 0.2393, 0.5976]], "relaxed_in": "r²SCAN", "starting_structure": "a calculated one from the Open Quantum Materials Database"}, "ground_state": {"method": "r²SCAN", "program": "dft", "energy_above_hull_meV_per_atom": 20, "magnetic_order": "none"}, "run_times": {"this_property": ["r²SCAN relaxation in a fixed cell for the elastic constants, 6 runs (8 atoms, 12×12×12 k-mesh): from 2.7 min (5 steps) to 5.1 min (6 steps) on 16 vCPUs (AMD EPYC), summing to 23 min."]}}